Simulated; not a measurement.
{"series": "on β-Si₃N₄(0001) with 6.0 NH₂ and 6.0 NH per nm²: SiH(NMe₂)₃ loses one NMe₂ after another, the first as it arrives from the gas", "what_changes": "the number of ligands already lost", "about": "These values are gathered from the members' own records, and the series may have further members that aren't given here. A pair of members is compared in the methods that have both. The methods disagree on it if two put it in opposite orders, each by more than any stated margin, and it's otherwise too close to tell if one is within that margin. Signs are counted likewise. A percentage is null where the mean size is within the margin. Agreement between methods doesn't show that they're right.", "quantities": [{"quantity": "the barrier from the lowest earlier minimum on the surface to the saddle, in eV", "methods_and_checks": ["Plane-wave PAW DFT on slabs in the DFT code, with no zero-point terms. A learned potential proposed the structures, r²SCAN+rVV10 converged them, and any other method is a single point on those. This sort of step missed our check against measurements. Against 4 measured apparent activation energies, of silanes with silica's OH and of water with Al–CH₃, with zero-point terms added, r²SCAN+rVV10 was off by 0.27 eV on average (31% of their mean size), and too low in 2. On the same structures the error was 0.26 eV (30%) in HSE06-D3(BJ), 0.28 eV (33%) in rev-vdW-DF2, 0.48 eV (56%) in RPBE. Of 5 differences over 0.3 eV between those cases, r²SCAN+rVV10 had the right sign in 3, and was off by 0.45 eV (55%) on average. One reference was measured in supercritical CO₂, and one is our slope through two measured rates. No barrier of a metal precursor, or on a nitride, was checked. As a rough test of energies, one molecule's ligand exchanges in r²SCAN+rVV10 released this share of a whole cycle's measured heat, which includes the film's condensation: 72% for Al₂O₃. RPBE has no dispersion term, so can put a state that dispersion binds, as it does a large adsorbed molecule, far too high. The methods' agreement is therefore also counted without it. A value “on a cluster” is a hybrid's on the slab, corrected to the named method on a cluster that is cut from it, and so isn't independent of that hybrid's."], "members": [{"member": "0", "r²SCAN+rVV10": 1.55, "CCSD(T) on a cluster": 1.66, "HSE06-D3(BJ)": 1.51, "rev-vdW-DF2": 1.49, "RPBE": 2.13, "ωB97M-V": 1.66}, {"member": "1", "note": "Its own record lists a doubt. Its step draws two distant sites together, and its energies may be far lower at a closer pair.", "r²SCAN+rVV10": 2.37, "CCSD(T) on a cluster": 2.42, "HSE06-D3(BJ)": 2.41, "rev-vdW-DF2": 2.32, "RPBE": 2.31, "ωB97M-V": 2.38}], "agreement": {"margin": 0.03, "all methods but CCSD(T) on a cluster and RPBE": {"on_each_member's_sign": {"agree": 2, "disagree": 0}, "on_each_pair's_order": {"agree": 1, "disagree": 0}}, "all methods": {"on_each_member's_sign": {"agree": 2, "disagree": 0}, "on_each_pair's_order": {"agree": 1, "disagree": 0}}, "HSE06-D3(BJ) against r²SCAN+rVV10": {"on_each_member's_sign": {"agree": 2, "disagree": 0}, "on_each_pair's_order": {"agree": 1, "disagree": 0}, "mean_difference": 0.0, "mean_absolute_difference_as_percent_of_the_mean_size": 2.0, "mean_absolute_difference_in_changes_between_members_as_percent_of_their_mean_size": 9.8}, "rev-vdW-DF2 against r²SCAN+rVV10": {"on_each_member's_sign": {"agree": 2, "disagree": 0}, "on_each_pair's_order": {"agree": 1, "disagree": 0}, "mean_difference": -0.055, "mean_absolute_difference_as_percent_of_the_mean_size": 2.8, "mean_absolute_difference_in_changes_between_members_as_percent_of_their_mean_size": 1.2}, "ωB97M-V against r²SCAN+rVV10": {"on_each_member's_sign": {"agree": 2, "disagree": 0}, "on_each_pair's_order": {"agree": 1, "disagree": 0}, "mean_difference": 0.06, "mean_absolute_difference_as_percent_of_the_mean_size": 3.1, "mean_absolute_difference_in_changes_between_members_as_percent_of_their_mean_size": 12.2}, "CCSD(T) on a cluster against r²SCAN+rVV10": {"on_each_member's_sign": {"agree": 2, "disagree": 0}, "on_each_pair's_order": {"agree": 1, "disagree": 0}, "mean_difference": 0.08, "mean_absolute_difference_as_percent_of_the_mean_size": 4.1, "mean_absolute_difference_in_changes_between_members_as_percent_of_their_mean_size": 7.3}, "RPBE against r²SCAN+rVV10": {"on_each_member's_sign": {"agree": 2, "disagree": 0}, "on_each_pair's_order": {"agree": 1, "disagree": 0}, "mean_difference": 0.26, "mean_absolute_difference_as_percent_of_the_mean_size": 16.3, "mean_absolute_difference_in_changes_between_members_as_percent_of_their_mean_size": 78.0}}}, {"quantity": "the largest rise on the whole way from the reactants to the products, any desorption included, in eV", "methods_and_checks": ["Plane-wave PAW DFT on slabs in the DFT code, with no zero-point terms. A learned potential proposed the structures, r²SCAN+rVV10 converged them, and any other method is a single point on those. This sort of step missed our check against measurements. Against 4 measured apparent activation energies, of silanes with silica's OH and of water with Al–CH₃, with zero-point terms added, r²SCAN+rVV10 was off by 0.27 eV on average (31% of their mean size), and too low in 2. On the same structures the error was 0.26 eV (30%) in HSE06-D3(BJ), 0.28 eV (33%) in rev-vdW-DF2, 0.48 eV (56%) in RPBE. Of 5 differences over 0.3 eV between those cases, r²SCAN+rVV10 had the right sign in 3, and was off by 0.45 eV (55%) on average. One reference was measured in supercritical CO₂, and one is our slope through two measured rates. No barrier of a metal precursor, or on a nitride, was checked. As a rough test of energies, one molecule's ligand exchanges in r²SCAN+rVV10 released this share of a whole cycle's measured heat, which includes the film's condensation: 72% for Al₂O₃. RPBE has no dispersion term, so can put a state that dispersion binds, as it does a large adsorbed molecule, far too high. The methods' agreement is therefore also counted without it. A value “on a cluster” is a hybrid's on the slab, corrected to the named method on a cluster that is cut from it, and so isn't independent of that hybrid's."], "members": [{"member": "0", "r²SCAN+rVV10": 1.55, "CCSD(T) on a cluster": 1.66, "HSE06-D3(BJ)": 1.51, "rev-vdW-DF2": 1.49, "RPBE": 2.44, "ωB97M-V": 1.66}, {"member": "1", "note": "Its own record lists a doubt. Its step draws two distant sites together, and its energies may be far lower at a closer pair.", "r²SCAN+rVV10": 2.37, "CCSD(T) on a cluster": 2.42, "HSE06-D3(BJ)": 2.41, "rev-vdW-DF2": 2.32, "RPBE": 2.31, "ωB97M-V": 2.38}], "agreement": {"margin": 0.03, "all methods but CCSD(T) on a cluster and RPBE": {"on_each_member's_sign": {"agree": 2, "disagree": 0}, "on_each_pair's_order": {"agree": 1, "disagree": 0}}, "all methods": {"on_each_member's_sign": {"agree": 2, "disagree": 0}, "on_each_pair's_order": {"agree": 0, "disagree": 1}}, "HSE06-D3(BJ) against r²SCAN+rVV10": {"on_each_member's_sign": {"agree": 2, "disagree": 0}, "on_each_pair's_order": {"agree": 1, "disagree": 0}, "mean_difference": 0.0, "mean_absolute_difference_as_percent_of_the_mean_size": 2.0, "mean_absolute_difference_in_changes_between_members_as_percent_of_their_mean_size": 9.8}, "rev-vdW-DF2 against r²SCAN+rVV10": {"on_each_member's_sign": {"agree": 2, "disagree": 0}, "on_each_pair's_order": {"agree": 1, "disagree": 0}, "mean_difference": -0.055, "mean_absolute_difference_as_percent_of_the_mean_size": 2.8, "mean_absolute_difference_in_changes_between_members_as_percent_of_their_mean_size": 1.2}, "ωB97M-V against r²SCAN+rVV10": {"on_each_member's_sign": {"agree": 2, "disagree": 0}, "on_each_pair's_order": {"agree": 1, "disagree": 0}, "mean_difference": 0.06, "mean_absolute_difference_as_percent_of_the_mean_size": 3.1, "mean_absolute_difference_in_changes_between_members_as_percent_of_their_mean_size": 12.2}, "CCSD(T) on a cluster against r²SCAN+rVV10": {"on_each_member's_sign": {"agree": 2, "disagree": 0}, "on_each_pair's_order": {"agree": 1, "disagree": 0}, "mean_difference": 0.08, "mean_absolute_difference_as_percent_of_the_mean_size": 4.1, "mean_absolute_difference_in_changes_between_members_as_percent_of_their_mean_size": 7.3}, "RPBE against r²SCAN+rVV10": {"on_each_member's_sign": {"agree": 2, "disagree": 0}, "on_each_pair's_order": {"agree": 0, "disagree": 1}, "mean_difference": 0.415, "mean_absolute_difference_as_percent_of_the_mean_size": 24.2, "mean_absolute_difference_in_changes_between_members_as_percent_of_their_mean_size": 115.9}}}, {"quantity": "the reaction energy, in eV", "methods_and_checks": ["Plane-wave PAW DFT on slabs in the DFT code, with no zero-point terms. A learned potential proposed the structures, r²SCAN+rVV10 converged them, and any other method is a single point on those. This sort of step missed our check against measurements. Against 4 measured apparent activation energies, of silanes with silica's OH and of water with Al–CH₃, with zero-point terms added, r²SCAN+rVV10 was off by 0.27 eV on average (31% of their mean size), and too low in 2. On the same structures the error was 0.26 eV (30%) in HSE06-D3(BJ), 0.28 eV (33%) in rev-vdW-DF2, 0.48 eV (56%) in RPBE. Of 5 differences over 0.3 eV between those cases, r²SCAN+rVV10 had the right sign in 3, and was off by 0.45 eV (55%) on average. One reference was measured in supercritical CO₂, and one is our slope through two measured rates. No barrier of a metal precursor, or on a nitride, was checked. As a rough test of energies, one molecule's ligand exchanges in r²SCAN+rVV10 released this share of a whole cycle's measured heat, which includes the film's condensation: 72% for Al₂O₃. RPBE has no dispersion term, so can put a state that dispersion binds, as it does a large adsorbed molecule, far too high. The methods' agreement is therefore also counted without it. A value “on a cluster” is a hybrid's on the slab, corrected to the named method on a cluster that is cut from it, and so isn't independent of that hybrid's."], "members": [{"member": "0", "r²SCAN+rVV10": -0.49, "CCSD(T) on a cluster": -0.57, "HSE06-D3(BJ)": -0.61, "rev-vdW-DF2": -0.4, "RPBE": 0.23, "ωB97M-V": -0.55}, {"member": "1", "note": "Its own record lists a doubt. Its step draws two distant sites together, and its energies may be far lower at a closer pair.", "r²SCAN+rVV10": 0.93, "HSE06-D3(BJ)": 0.86, "rev-vdW-DF2": 0.91, "RPBE": 0.57, "ωB97M-V": 0.86}], "agreement": {"margin": 0.03, "all methods but CCSD(T) on a cluster and RPBE": {"on_each_member's_sign": {"agree": 2, "disagree": 0}, "on_each_pair's_order": {"agree": 1, "disagree": 0}}, "all methods": {"on_each_member's_sign": {"agree": 1, "disagree": 1}, "on_each_pair's_order": {"agree": 1, "disagree": 0}}, "HSE06-D3(BJ) against r²SCAN+rVV10": {"on_each_member's_sign": {"agree": 2, "disagree": 0}, "on_each_pair's_order": {"agree": 1, "disagree": 0}, "mean_difference": -0.095, "mean_absolute_difference_as_percent_of_the_mean_size": 13.4, "mean_absolute_difference_in_changes_between_members_as_percent_of_their_mean_size": 3.5}, "rev-vdW-DF2 against r²SCAN+rVV10": {"on_each_member's_sign": {"agree": 2, "disagree": 0}, "on_each_pair's_order": {"agree": 1, "disagree": 0}, "mean_difference": 0.035, "mean_absolute_difference_as_percent_of_the_mean_size": 7.7, "mean_absolute_difference_in_changes_between_members_as_percent_of_their_mean_size": 7.7}, "ωB97M-V against r²SCAN+rVV10": {"on_each_member's_sign": {"agree": 2, "disagree": 0}, "on_each_pair's_order": {"agree": 1, "disagree": 0}, "mean_difference": -0.065, "mean_absolute_difference_as_percent_of_the_mean_size": 9.2, "mean_absolute_difference_in_changes_between_members_as_percent_of_their_mean_size": 0.7}, "RPBE against r²SCAN+rVV10": {"on_each_member's_sign": {"agree": 1, "disagree": 1}, "on_each_pair's_order": {"agree": 1, "disagree": 0}, "mean_difference": 0.18, "mean_absolute_difference_as_percent_of_the_mean_size": 76.1, "mean_absolute_difference_in_changes_between_members_as_percent_of_their_mean_size": 76.1}}}]}